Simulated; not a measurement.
{"formula": "RbK(N3)2", "space_group": "I422", "property": "refractive index and optical absorption", "method": {"name": "r²SCAN by independent particles, moved to HSE06's gap, without excitons, local fields, phonons or spin–orbit coupling", "program": "dft", "known_error": "In our tests on 54 crystals with direct gaps over 1.2 eV, it missed the refractive index measured below the gap by 3% on average, while Abbe numbers were about a quarter too high, and absorption near the edge was often only half the measured."}, "notes": ["Local fields, which are strong in a molecule or a molecular ion, would lower the index most along its bonds, and can halve the birefringence.", "Coordinates of k are in the reciprocal axes of the conventional cell.", "The remaining notes are on the crystal's structure and ground state.", "r²SCAN makes azides too stable beside N₂. So an azide can seem stable though the real one would release energy by giving off N₂.", "The gap in r²SCAN is typically 20 to 30% too narrow, by our tests."], "values": {"refractive_index_at_long_wavelengths": 1.72, "electronic_permittivity": 2.96, "refractive_index_at_589_nm": 1.76, "refractive_index_at_589_nm_by_polarisation": {"across c": 1.89, "along c": 1.46}, "birefringence_at_long_wavelengths": 0.39, "birefringence_at_589_nm": 0.43, "abbe_number": 28, "onset_of_direct_absorption_at_1_per_μm_eV": 5.84, "onset_above_band_gap_eV": 0.31, "onset_of_direct_absorption_at_10_per_μm_eV": 5.99, "direct_absorption_at_589_nm_per_μm": 0, "efficiency_of_an_ideal_solar_cell_0.5_μm_thick_by_direct_absorption_percent": 0.0}, "structure": {"cell": {"a": 6.218, "c": 7.269}, "sites": [["Rb", "2a", 0, 0, 0], ["K", "2b", 0, 0, 0.5], ["N", "4d", 0, 0.5, 0.25], ["N", "8j", 0.3662, 0.8662, 0.25]], "relaxed_in": "r²SCAN", "starting_structure": "a calculated one from the Open Quantum Materials Database"}, "ground_state": {"method": "r²SCAN", "program": "dft", "energy_above_hull_meV_per_atom": 5, "magnetic_order": "none"}, "notes_on_the_results": {"notes": ["Every transition is moved up by 0.84 eV, which makes the least direct gap 5.53 eV, as in HSE06. That is also its band gap.", "The transition across r²SCAN's least direct gap, at the zone-boundary point k = (0, 0, 1), is forbidden or nearly so: its Kane energy 2|p|²/m is under 0.01 eV. The first transition at that point whose mean Kane energy is 1 eV or more lies 0.33 eV higher.", "Direct absorption that is under 1 per μm, but can still matter in a thick piece, begins at the least direct gap of 5.53 eV.", "Some polarisation reaches 1 per μm at 5.83 eV, and at 6.22 eV all of them do, a spread of 0.39 eV. By axis, it is first reached at 5.83 eV across c and 6.22 eV along c.", "Up to 13 eV, the mean ε₂, smoothed by 0.1 eV, has peaks of 12 at 6.8 eV, 1.2 at 10.8 eV and 2.8 at 12.6 eV.", "The onsets share the error of HSE06's gap. In our tests on crystals other than halides to which it gave 4 to 6 eV, HSE06 missed 14 measured band gaps by 0.4 eV on average, nearly always too narrow, and 28 edges of absorption by as much, either way."]}, "run_times": {"this_property": ["HSE06 single point with band energies (8 atoms, 45 k-points, bands at 5 k-points): 12 s on 16 vCPUs (Intel Xeon).", "r²SCAN single point with independent-particle optics (8 atoms, 5×5×5 k-mesh, 53 bands, k·p interpolation between the k-points): 28 s on 4 vCPUs (Intel Xeon).", "r²SCAN single point with independent-particle optics (8 atoms, 5×5×5 k-mesh, 1 k-point for the optics, 18 empty bands): 11 s on 4 vCPUs (Intel Xeon).", "Together these used 5.8 vCPU-minutes."]}}